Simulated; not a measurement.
{"material": "amorphous B₀.₆Hf₀.₄O₁.₄₆N₀.₁₆ on Si", "family": "amorphous insulators on silicon, germanium and other cubic channels", "design": {"channel": "Si", "host": "B", "guest": "Hf", "share": 0.4, "nitrogen": 0.1}, "what": "one periodic stack of amorphous B₀.₆Hf₀.₄O₁.₄₆N₀.₁₆ and Si(001), with two interfaces", "formula": "Hf20B30N10O86Si88", "method": "A stack is periodic, with two abrupt interfaces on Si(001), and has no native oxide, interlayer, hydrogen or fixed charge. The insulator has just enough extra anions to take the electrons of the faces' cut bonds. The insulator was melted and quenched between the faces by the learned potential PET-MAD, with every mass set to 25 u, under restraints that keep the channel whole, its back bonds free of anions, the anions apart and the film unpolarised. Then r²SCAN relaxed it for up to about eight steps at one k-point, with the channel's inner planes held, and lined up the two sides by the potentials at their atoms. The insulator's edges are medians over 6 cells of the glass alone, which PET-MAD quenched and r²SCAN relaxed. They are from PBE0 with 1/ε∞ of exact exchange, in one snapshot of PET-MAD's zero-point and 300 K vibrations. The channel's edges are HSE06's at r²SCAN's lattice, with the valence edge raised as spin–orbit coupling raises r²SCAN's. The code is our DFT code, but for the channel's lattice and spin–orbit shift and the glass's ε∞, which are VASP's.", "check_against_measurements": {"summary": "This method failed its check, against internal photoemission from one group on 12 channels and photoemission from seven groups on silicon. Between channels, a change in the insulator's conduction edge over the channel's valence edge was 0.68 eV off (root mean square), where 0.5 was allowed and predicting no change gives 0.70. A change of insulator was 0.69 eV off for electrons, against 0.64, and 0.87 for holes, against 0.92. Without silica, both were about twice as far off as predicting no change. Against internal photoemission, the conduction edges of insulators other than silica lay 0.5 eV too low on silicon, on average, and 0.5 eV too high on germanium. Barriers for holes were 0.7 eV too high on average, and Al₂O₃'s and HfO₂'s on silicon 0.9 to 2.3 eV too high. Nine of the alloy channels weren't compared, SiGe among them. The channel's gap, which the barrier for electrons subtracts, is unchecked, as are the density, the permittivity and the bonds.", "properties": {}}, "caveats": ["The potential feels no long-range field, and it sets where the ions near the interface end up, and so the interface's dipole. Melting eight pairs again in r²SCAN moved their mean barriers by up to 0.7 eV, and the standard errors leave that out.", "A stack has a gap if r²SCAN gives it over 0.3 eV at its one k-point. The others are averaged in, and the mean is unsound if they are the majority.", "By our own rule, a cell is partly crystallised if its cations' strongest Bragg peak is over half a perfect crystal's. Glassy ones have 0.15 to 0.4 of it, and some lie between.", "The hybrid's gaps of these glasses can miss those of real films by about 2 eV either way. Silica's is 9.9 eV against a measured 8.9 (Afanas'ev and Stesmans, 2000)."], "this_stack": {"electron_barrier_ev": 2.836, "hole_barrier_ev": 2.794, "r2scan_gap_at_one_k_point_ev": 0.07}, "mean_of_all_stacks": {"electron_barrier_ev": 1.865, "hole_barrier_ev": 3.765, "percent_with_a_gap": 90.0}, "partly_crystallised": false, "strongest_bragg_peak_of_the_cations": 0.248, "mean_atom_of_the_channel_faces": {"bonds_to_insulator_anions": 1.875, "bonds_to_insulator_cations": 0.0, "bonds_along_the_face": 0.125, "share_with_under_four_bonds": 0.0}, "largest_force_left_ev_angstrom": 0.215, "quench_ps": 14.1, "structure_from_learned_potential": {"lattice_angstrom": [[10.88, 0.0, 0.0], [0.0, 10.88, 0.0], [0.0, 0.0, 32.773]], "sites_fractional": [["Si", 0.9813, 0.963, 0.4118], ["Si", 0.2543, 0.2771, 0.4158], ["Si", 0.9739, 0.5, 0.4139], ["Si", 0.2851, 0.7806, 0.4134], ["Si", 0.4919, 0.9832, 0.4119], ["Si", 0.7828, 0.2749, 0.4206], ["Si", 0.4784, 0.4637, 0.4149], ["Si", 0.7568, 0.7631, 0.4125], ["Si", 0.1213, 0.3879, 0.3741], ["Si", 0.3695, 0.1286, 0.3767], ["Si", 0.1313, 0.8704, 0.3706], ["Si", 0.3826, 0.623, 0.3761], ["Si", 0.6284, 0.3631, 0.3756], ["Si", 0.8783, 0.1256, 0.3776], ["Si", 0.6251, 0.8754, 0.3701], ["Si", 0.8605, 0.6221, 0.3702], ["Si", 0.0022, 0.2504, 0.3337], ["Si", 0.252, 0.0038, 0.332], ["Si", 0.998, 0.7452, 0.3314], ["Si", 0.2512, 0.5058, 0.3327], ["Si", 0.4991, 0.2456, 0.3332], ["Si", 0.7532, 0.0058, 0.3325], ["Si", 0.5005, 0.7467, 0.3315], ["Si", 0.741, 0.4929, 0.3312], ["Si", 0.125, 0.125, 0.2905], ["Si", 0.375, 0.375, 0.2905], ["Si", 0.125, 0.625, 0.2905], ["Si", 0.375, 0.875, 0.2905], ["Si", 0.625, 0.125, 0.2905], ["Si", 0.875, 0.375, 0.2905], ["Si", 0.625, 0.625, 0.2905], ["Si", 0.875, 0.875, 0.2905], ["Si", 0.0, 0.0, 0.249], ["Si", 0.25, 0.25, 0.249], ["Si", 0.0, 0.5, 0.249], ["Si", 0.25, 0.75, 0.249], ["Si", 0.5, 0.0, 0.249], ["Si", 0.75, 0.25, 0.249], ["Si", 0.5, 0.5, 0.249], ["Si", 0.75, 0.75, 0.249], ["Si", 0.125, 0.375, 0.2075], ["Si", 0.375, 0.125, 0.2075], ["Si", 0.125, 0.875, 0.2075], ["Si", 0.375, 0.625, 0.2075], ["Si", 0.625, 0.375, 0.2075], ["Si", 0.875, 0.125, 0.2075], ["Si", 0.625, 0.875, 0.2075], ["Si", 0.875, 0.625, 0.2075], ["Si", 0.0, 0.25, 0.166], ["Si", 0.25, 0.0, 0.166], ["Si", 0.0, 0.75, 0.166], ["Si", 0.25, 0.5, 0.166], ["Si", 0.5, 0.25, 0.166], ["Si", 0.75, 0.0, 0.166], ["Si", 0.5, 0.75, 0.166], ["Si", 0.75, 0.5, 0.166], ["Si", 0.125, 0.125, 0.1245], ["Si", 0.375, 0.375, 0.1245], ["Si", 0.125, 0.625, 0.1245], ["Si", 0.375, 0.875, 0.1245], ["Si", 0.625, 0.125, 0.1245], ["Si", 0.875, 0.375, 0.1245], ["Si", 0.625, 0.625, 0.1245], ["Si", 0.875, 0.875, 0.1245], ["Si", 0.9938, 0.0075, 0.0812], ["Si", 0.2463, 0.2512, 0.083], ["Si", 0.0036, 0.5022, 0.0838], ["Si", 0.2486, 0.7477, 0.0824], ["Si", 0.4999, 0.0027, 0.084], ["Si", 0.7484, 0.2486, 0.0827], ["Si", 0.4991, 0.5076, 0.0828], ["Si", 0.7474, 0.7489, 0.0831], ["Si", 0.1262, 0.3802, 0.0407], ["Si", 0.375, 0.1271, 0.0432], ["Si", 0.1227, 0.8768, 0.0435], ["Si", 0.3733, 0.6257, 0.0386], ["Si", 0.6332, 0.3873, 0.0437], ["Si", 0.8602, 0.1252, 0.036], ["Si", 0.619, 0.8745, 0.0431], ["Si", 0.8806, 0.6277, 0.0432], ["Si", 0.959, 0.2964, 0.0038], ["Si", 0.2666, 0.9815, 0.0028], ["Si", 0.9803, 0.7741, 0.0004], ["Si", 0.2767, 0.4755, 0.9957], ["Si", 0.4893, 0.2755, 0.0072], ["Si", 0.7505, 0.9623, 0.9934], ["Si", 0.4766, 0.7776, 0.9989], ["Si", 0.805, 0.4629, 0.0043], ["B", 0.8207, 0.4749, 0.9179], ["O", 0.9053, 0.7004, 0.6327], ["O", 0.2286, 0.5234, 0.9523], ["O", 0.3861, 0.8871, 0.4327], ["Hf", 0.9108, 0.3685, 0.7365], ["B", 0.4397, 0.5067, 0.8627], ["O", 0.0308, 0.9568, 0.7414], ["O", 0.3498, 0.875, 0.7147], ["B", 0.3688, 0.1094, 0.643], ["O", 0.874, 0.8788, 0.9942], ["B", 0.9667, 0.7874, 0.6538], ["O", 0.5421, 0.0385, 0.7054], ["B", 0.6139, 0.4147, 0.8939], ["O", 0.248, 0.2452, 0.8977], ["O", 0.2074, 0.5944, 0.7022], ["O", 0.01, 0.2701, 0.9577], ["O", 0.4081, 0.5749, 0.5075], ["O", 0.3379, 0.058, 0.8377], ["O", 0.0482, 0.1516, 0.5087], ["O", 0.6598, 0.9475, 0.5154], ["B", 0.5092, 0.5078, 0.4973], ["Hf", 0.1226, 0.1622, 0.9269], ["B", 0.5488, 0.2079, 0.6116], ["B", 0.5415, 0.2071, 0.9326], ["O", 0.972, 0.7655, 0.696], ["O", 0.1697, 0.2406, 0.4549], ["O", 0.0184, 0.0833, 0.8877], ["O", 0.5853, 0.0181, 0.4493], ["O", 0.4745, 0.2686, 0.7586], ["O", 0.5823, 0.4566, 0.5266], ["O", 0.7264, 0.7429, 0.881], ["O", 0.4324, 0.7861, 0.8836], ["O", 0.9275, 0.7395, 0.7757], ["N", 0.2366, 0.9734, 0.7718], ["O", 0.7604, 0.4466, 0.702], ["Hf", 0.5278, 0.9434, 0.568], ["O", 0.3694, 0.8806, 0.9885], ["O", 0.6073, 0.9717, 0.8644], ["B", 0.5406, 0.1996, 0.7848], ["O", 0.3664, 0.3711, 0.4286], ["Hf", 0.0102, 0.9805, 0.5282], ["O", 0.9114, 0.9857, 0.5811], ["O", 0.5994, 0.8968, 0.7522], ["O", 0.2107, 0.2833, 0.8072], ["N", 0.2721, 0.052, 0.6321], ["O", 0.801, 0.2104, 0.8446], ["B", 0.3361, 0.7215, 0.8719], ["O", 0.5465, 0.7386, 0.9586], ["N", 0.9061, 0.8218, 0.5114], ["O", 0.4639, 0.0134, 0.5097], ["O", 0.9451, 0.489, 0.9059], ["Hf", 0.5166, 0.8409, 0.6953], ["O", 0.6453, 0.7893, 0.5719], ["O", 0.5782, 0.2128, 0.9732], ["O", 0.7412, 0.4316, 0.8904], ["O", 0.0123, 0.5932, 0.4507], ["O", 0.4668, 0.1145, 0.9196], ["Hf", 0.2349, 0.46, 0.8178], ["O", 0.5124, 0.7083, 0.7474], ["O", 0.8888, 0.8407, 0.4212], ["O", 0.6231, 0.1073, 0.7712], ["N", 0.7408, 0.2241, 0.4671], ["B", 0.5731, 0.9973, 0.4901], ["N", 0.6683, 0.2124, 0.6863], ["O", 0.8818, 0.3885, 0.4281], ["O", 0.1185, 0.988, 0.5841], ["Hf", 0.5991, 0.8393, 0.9072], ["O", 0.5293, 0.8715, 0.632], ["Hf", 0.8193, 0.6212, 0.6812], ["B", 0.2871, 0.0168, 0.8068], ["B", 0.1243, 0.2428, 0.7804], ["O", 0.7813, 0.369, 0.5283], ["O", 0.0137, 0.897, 0.6408], ["B", 0.8583, 0.3056, 0.8274], ["O", 0.4637, 0.677, 0.67], ["N", 0.0352, 0.7155, 0.959], ["O", 0.4344, 0.7812, 0.5267], ["B", 0.279, 0.8612, 0.7484], ["Hf", 0.6163, 0.3942, 0.6687], ["N", 0.5551, 0.3054, 0.9046], ["Hf", 0.8672, 0.8745, 0.7394], ["Hf", 0.4094, 0.2138, 0.8715], ["O", 0.756, 0.5869, 0.5318], ["O", 0.0394, 0.9597, 0.4575], ["O", 0.2441, 0.7494, 0.7614], ["O", 0.2273, 0.7573, 0.4588], ["Hf", 0.3757, 0.5965, 0.7191], ["O", 0.6988, 0.7338, 0.4568], ["O", 0.5937, 0.322, 0.6111], ["O", 0.8027, 0.9387, 0.7931], ["Hf", 0.3051, 0.9001, 0.5006], ["B", 0.0959, 0.7894, 0.8614], ["B", 0.7634, 0.2931, 0.4984], ["O", 0.5649, 0.1136, 0.5849], ["O", 0.0802, 0.315, 0.7503], ["Hf", 0.7131, 0.0614, 0.8298], ["B", 0.0074, 0.9587, 0.605], ["B", 0.1083, 0.0193, 0.765], ["O", 0.8312, 0.352, 0.7897], ["O", 0.1096, 0.5484, 0.7881], ["B", 0.5999, 0.7713, 0.7696], ["N", 0.4691, 0.4313, 0.7055], ["O", 0.1387, 0.8443, 0.5205], ["B", 0.4381, 0.3837, 0.7446], ["B", 0.4229, 0.6606, 0.5385], ["O", 0.3922, 0.3967, 0.8507], ["O", 0.9612, 0.352, 0.8469], ["O", 0.3829, 0.3688, 0.9888], ["O", 0.9914, 0.7161, 0.8634], ["Hf", 0.8299, 0.783, 0.8335], ["O", 0.7861, 0.503, 0.9564], ["O", 0.3654, 0.4643, 0.7682], ["O", 0.5456, 0.4984, 0.4576], ["N", 0.4743, 0.1728, 0.6501], ["O", 0.676, 0.5643, 0.641], ["B", 0.7067, 0.4763, 0.5297], ["O", 0.7559, 0.0322, 0.7199], ["O", 0.5459, 0.2014, 0.8254], ["O", 0.3595, 0.6015, 0.8517], ["O", 0.8649, 0.9517, 0.8631], ["O", 0.3281, 0.9487, 0.5678], ["O", 0.4354, 0.6266, 0.5781], ["N", 0.206, 0.7379, 0.8777], ["O", 0.1256, 0.4705, 0.8707], ["B", 0.5615, 0.1417, 0.6814], ["B", 0.2443, 0.9941, 0.5953], ["O", 0.8827, 0.2088, 0.7082], ["Hf", 0.5603, 0.6874, 0.6158], ["O", 0.2382, 0.0643, 0.4898], ["B", 0.0069, 0.4333, 0.8727], ["B", 0.6318, 0.0203, 0.7386], ["B", 0.9858, 0.983, 0.8665], ["O", 0.6753, 0.7332, 0.7979], ["Hf", 0.082, 0.6564, 0.7423], ["Hf", 0.0329, 0.7662, 0.4716], ["Hf", 0.7373, 0.7655, 0.5163], ["B", 0.1513, 0.1533, 0.485], ["O", 0.549, 0.5188, 0.881], ["O", 0.0794, 0.9111, 0.8493], ["O", 0.198, 0.0468, 0.9651], ["O", 0.9591, 0.5378, 0.7152], ["O", 0.7302, 0.7689, 0.702], ["O", 0.6859, 0.9577, 0.9499], ["B", 0.7735, 0.1553, 0.7039], ["O", 0.0778, 0.1245, 0.7851], ["Hf", 0.1084, 0.6184, 0.917]]}, "structure_after_r2scan": {"lattice_angstrom": [[10.88, 0.0, 0.0], [0.0, 10.88, 0.0], [0.0, 0.0, 32.773]], "sites_fractional": [["Si", 0.9852, 0.9601, 0.4106], ["Si", 0.2546, 0.274, 0.416], ["Si", 0.9708, 0.4999, 0.4145], ["Si", 0.2776, 0.7798, 0.4132], ["Si", 0.4834, 0.9846, 0.4108], ["Si", 0.7791, 0.2749, 0.4198], ["Si", 0.4771, 0.4613, 0.4158], ["Si", 0.7562, 0.7661, 0.4123], ["Si", 0.1197, 0.3873, 0.3753], ["Si", 0.367, 0.1302, 0.3752], ["Si", 0.1299, 0.8682, 0.3684], ["Si", 0.3817, 0.6228, 0.3774], ["Si", 0.6264, 0.3643, 0.3751], ["Si", 0.8788, 0.1252, 0.3783], ["Si", 0.622, 0.8769, 0.3704], ["Si", 0.8589, 0.6222, 0.3704], ["Si", 0.0018, 0.2506, 0.334], ["Si", 0.2515, 0.0027, 0.331], ["Si", 0.9955, 0.7431, 0.3308], ["Si", 0.2507, 0.5043, 0.3333], ["Si", 0.4988, 0.2465, 0.3325], ["Si", 0.753, 0.0055, 0.3327], ["Si", 0.4995, 0.7456, 0.3318], ["Si", 0.7407, 0.493, 0.3309], ["Si", 0.125, 0.125, 0.2905], ["Si", 0.375, 0.375, 0.2905], ["Si", 0.125, 0.625, 0.2905], ["Si", 0.375, 0.875, 0.2905], ["Si", 0.625, 0.125, 0.2905], ["Si", 0.875, 0.375, 0.2905], ["Si", 0.625, 0.625, 0.2905], ["Si", 0.875, 0.875, 0.2905], ["Si", 0.0, 0.0, 0.249], ["Si", 0.25, 0.25, 0.249], ["Si", 0.0, 0.5, 0.249], ["Si", 0.25, 0.75, 0.249], ["Si", 0.5, 0.0, 0.249], ["Si", 0.75, 0.25, 0.249], ["Si", 0.5, 0.5, 0.249], ["Si", 0.75, 0.75, 0.249], ["Si", 0.125, 0.375, 0.2075], ["Si", 0.375, 0.125, 0.2075], ["Si", 0.125, 0.875, 0.2075], ["Si", 0.375, 0.625, 0.2075], ["Si", 0.625, 0.375, 0.2075], ["Si", 0.875, 0.125, 0.2075], ["Si", 0.625, 0.875, 0.2075], ["Si", 0.875, 0.625, 0.2075], ["Si", 0.0, 0.25, 0.166], ["Si", 0.25, 0.0, 0.166], ["Si", 0.0, 0.75, 0.166], ["Si", 0.25, 0.5, 0.166], ["Si", 0.5, 0.25, 0.166], ["Si", 0.75, 0.0, 0.166], ["Si", 0.5, 0.75, 0.166], ["Si", 0.75, 0.5, 0.166], ["Si", 0.125, 0.125, 0.1245], ["Si", 0.375, 0.375, 0.1245], ["Si", 0.125, 0.625, 0.1245], ["Si", 0.375, 0.875, 0.1245], ["Si", 0.625, 0.125, 0.1245], ["Si", 0.875, 0.375, 0.1245], ["Si", 0.625, 0.625, 0.1245], ["Si", 0.875, 0.875, 0.1245], ["Si", 0.994, 0.0053, 0.0811], ["Si", 0.2446, 0.2519, 0.0843], ["Si", 0.0053, 0.5024, 0.0839], ["Si", 0.2515, 0.7442, 0.0817], ["Si", 0.5015, 0.0005, 0.0841], ["Si", 0.7509, 0.2459, 0.0819], ["Si", 0.5024, 0.5053, 0.0817], ["Si", 0.7473, 0.7504, 0.0827], ["Si", 0.1284, 0.38, 0.0414], ["Si", 0.3702, 0.1245, 0.0463], ["Si", 0.1221, 0.8735, 0.0442], ["Si", 0.3784, 0.6247, 0.0367], ["Si", 0.6351, 0.3827, 0.0422], ["Si", 0.8673, 0.1246, 0.0347], ["Si", 0.623, 0.8772, 0.0418], ["Si", 0.8774, 0.6236, 0.0438], ["Si", 0.9687, 0.2952, 0.0025], ["Si", 0.2636, 0.9828, 0.0042], ["Si", 0.9819, 0.7673, 0.0003], ["Si", 0.2812, 0.4683, 0.9961], ["Si", 0.4865, 0.265, 0.0093], ["Si", 0.7598, 0.9645, 0.9926], ["Si", 0.4783, 0.7837, 0.9978], ["Si", 0.8092, 0.4575, 0.0036], ["B", 0.8217, 0.4639, 0.918], ["O", 0.9066, 0.7029, 0.6298], ["O", 0.2325, 0.5051, 0.9512], ["O", 0.3731, 0.8927, 0.4311], ["Hf", 0.9031, 0.3628, 0.7281], ["B", 0.4442, 0.481, 0.8727], ["O", 0.0046, 0.9746, 0.7386], ["O", 0.3445, 0.8854, 0.7123], ["B", 0.3635, 0.1071, 0.6436], ["O", 0.8785, 0.8721, 0.9914], ["B", 0.9599, 0.7928, 0.6526], ["O", 0.5404, 0.0406, 0.7051], ["B", 0.6167, 0.3807, 0.9019], ["O", 0.278, 0.2009, 0.8913], ["O", 0.2142, 0.586, 0.7077], ["O", 0.0288, 0.2797, 0.9569], ["O", 0.4071, 0.5702, 0.507], ["O", 0.3692, 0.0792, 0.8156], ["O", 0.0118, 0.1619, 0.4995], ["O", 0.639, 0.9484, 0.5152], ["B", 0.5165, 0.5162, 0.4977], ["Hf", 0.1403, 0.1663, 0.9255], ["B", 0.5366, 0.2034, 0.6089], ["B", 0.544, 0.1663, 0.9368], ["O", 0.9642, 0.7672, 0.6943], ["O", 0.1829, 0.2249, 0.4561], ["O", 0.0193, 0.092, 0.8911], ["O", 0.5717, 0.0218, 0.4491], ["O", 0.4888, 0.2618, 0.756], ["O", 0.6008, 0.4976, 0.528], ["O", 0.7124, 0.7739, 0.8783], ["O", 0.4287, 0.7914, 0.8802], ["O", 0.9284, 0.7406, 0.7767], ["N", 0.2169, 0.0172, 0.7585], ["O", 0.7746, 0.4349, 0.688], ["Hf", 0.513, 0.9376, 0.5674], ["O", 0.3659, 0.8826, 0.99], ["O", 0.6021, 0.0074, 0.8606], ["B", 0.5606, 0.2038, 0.7832], ["O", 0.3653, 0.3685, 0.4292], ["Hf", 0.0097, 0.9922, 0.5268], ["O", 0.9069, 0.0037, 0.5795], ["O", 0.6029, 0.8937, 0.7494], ["O", 0.2012, 0.2864, 0.8017], ["N", 0.2691, 0.046, 0.6328], ["O", 0.8366, 0.2203, 0.8394], ["B", 0.3391, 0.71, 0.8757], ["O", 0.5437, 0.7596, 0.9553], ["N", 0.8969, 0.847, 0.5088], ["O", 0.4424, 0.0151, 0.5078], ["O", 0.9397, 0.4862, 0.9021], ["Hf", 0.5092, 0.8418, 0.6943], ["O", 0.6318, 0.7817, 0.5696], ["O", 0.5634, 0.1777, 0.9783], ["O", 0.7416, 0.4005, 0.8956], ["O", 0.0061, 0.5918, 0.4519], ["O", 0.4785, 0.0683, 0.9211], ["Hf", 0.2555, 0.4493, 0.8204], ["O", 0.5025, 0.7118, 0.7485], ["O", 0.8875, 0.8436, 0.4208], ["O", 0.6311, 0.1016, 0.7709], ["N", 0.7289, 0.23, 0.4659], ["B", 0.5541, 1.0, 0.4896], ["N", 0.6701, 0.2074, 0.6813], ["O", 0.8794, 0.387, 0.4277], ["O", 0.1126, 0.9894, 0.5846], ["Hf", 0.5859, 0.8703, 0.9057], ["O", 0.5209, 0.8693, 0.6305], ["Hf", 0.8179, 0.6208, 0.6769], ["B", 0.2912, 0.0582, 0.7887], ["B", 0.1115, 0.2663, 0.774], ["O", 0.7861, 0.3811, 0.5238], ["O", 0.9969, 0.9064, 0.64], ["B", 0.8561, 0.3216, 0.8173], ["O", 0.457, 0.6756, 0.6697], ["N", 0.0422, 0.693, 0.9622], ["O", 0.4184, 0.7796, 0.5239], ["B", 0.2506, 0.8939, 0.7393], ["Hf", 0.616, 0.388, 0.6627], ["N", 0.5676, 0.2635, 0.9091], ["Hf", 0.8602, 0.8686, 0.7386], ["Hf", 0.4457, 0.1745, 0.8687], ["O", 0.7911, 0.6005, 0.5294], ["O", 0.0547, 0.9514, 0.4548], ["O", 0.1865, 0.7982, 0.752], ["O", 0.2202, 0.7549, 0.4585], ["Hf", 0.3858, 0.5862, 0.7197], ["O", 0.6985, 0.7355, 0.4566], ["O", 0.5816, 0.3172, 0.6062], ["O", 0.7983, 0.9371, 0.7928], ["Hf", 0.2884, 0.8983, 0.5014], ["B", 0.1002, 0.7865, 0.8672], ["B", 0.7594, 0.3013, 0.4958], ["O", 0.5473, 0.1081, 0.5826], ["O", 0.0781, 0.3506, 0.7458], ["Hf", 0.733, 0.075, 0.8282], ["B", 0.998, 0.9679, 0.6041], ["B", 0.0835, 0.0492, 0.7572], ["O", 0.8112, 0.3388, 0.7785], ["O", 0.158, 0.5728, 0.7935], ["B", 0.5987, 0.771, 0.7683], ["N", 0.4822, 0.4276, 0.7049], ["O", 0.1272, 0.8338, 0.5221], ["B", 0.4533, 0.3784, 0.7442], ["B", 0.4099, 0.6598, 0.5372], ["O", 0.4038, 0.3745, 0.8548], ["O", 0.9333, 0.4139, 0.8315], ["O", 0.3841, 0.3583, 0.9886], ["O", 0.9913, 0.7207, 0.8646], ["Hf", 0.8307, 0.7877, 0.8329], ["O", 0.7944, 0.5039, 0.9562], ["O", 0.3833, 0.4555, 0.7695], ["O", 0.5488, 0.4902, 0.4585], ["N", 0.4698, 0.172, 0.6493], ["O", 0.6669, 0.564, 0.6366], ["B", 0.7281, 0.4971, 0.5271], ["O", 0.7553, 0.0288, 0.7165], ["O", 0.5805, 0.2244, 0.823], ["O", 0.3688, 0.5812, 0.8623], ["O", 0.8788, 0.9588, 0.8599], ["O", 0.3179, 0.939, 0.5687], ["O", 0.4155, 0.6314, 0.5773], ["N", 0.2071, 0.7192, 0.8815], ["O", 0.1194, 0.4492, 0.8684], ["B", 0.56, 0.1404, 0.6797], ["B", 0.2369, 0.9894, 0.5963], ["O", 0.8873, 0.2003, 0.6998], ["Hf", 0.5467, 0.6841, 0.6144], ["O", 0.1975, 0.0629, 0.5054], ["B", 0.9952, 0.4427, 0.8654], ["B", 0.634, 0.0192, 0.7367], ["B", 0.9967, 0.987, 0.8705], ["O", 0.6783, 0.7298, 0.7948], ["Hf", 0.0834, 0.6478, 0.7458], ["Hf", 0.0266, 0.7646, 0.474], ["Hf", 0.7355, 0.775, 0.5157], ["B", 0.13, 0.155, 0.4864], ["O", 0.5456, 0.486, 0.8961], ["O", 0.0973, 0.9125, 0.8614], ["O", 0.1963, 0.0497, 0.9664], ["O", 0.9437, 0.5457, 0.7181], ["O", 0.7195, 0.7601, 0.6985], ["O", 0.698, 0.9694, 0.9486], ["B", 0.7761, 0.1486, 0.6982], ["O", 0.0462, 0.1561, 0.775], ["Hf", 0.1103, 0.5964, 0.9176]]}, "definitions": "The barrier for holes is the channel's valence edge less the insulator's, and that for electrons is the insulator's conduction edge less the channel's. By our own rule, the glass's valence edge passes over one filled level for every 20 anions, which in oxides usually puts it 0.2 to 0.7 eV under the highest, and with nitrogen can put it further. Its conduction edge passes over up to as many empty levels that are spread over fewer than ten atoms.", "run_times": ["r²SCAN and HSE06 on the channel's crystal in our DFT code (8 atoms): 26 s on 16 vCPUs (Intel Xeon).", "melt, quench and vibrations of the glass with PET-MAD, 6 runs (118 atoms): 1,374 to 3,660 s each on 4 vCPUs (AMD EPYC, Intel Xeon).", "r²SCAN relaxation of the glass in our DFT code, 6 runs (118 atoms): 161 to 790 s each on 16 vCPUs (AMD EPYC, Intel Xeon).", "levels of the glass in our DFT code, once with HSE06 and twice with dielectric-dependent PBE0, 6 runs (118 atoms): 433 to 765 s each on 16 vCPUs (AMD EPYC, Intel Xeon).", "melt and quench of the insulator on the channel with PET-MAD, 10 runs (234 atoms): 495 to 1,860 s each on 16 vCPUs (AMD EPYC, Intel Xeon).", "r²SCAN relaxation of the stack in our DFT code, 10 runs (234 atoms): 176 to 423 s each on 16 vCPUs (AMD EPYC, Intel Xeon)."]}